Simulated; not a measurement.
{"formula": "Ca8ZnSn2", "space_group": "C2/m", "property": "magnetic moments under pressure", "method": {"name": "r²SCAN, from cells of slightly less and more volume with the shape and atoms relaxed, at 0 K", "program": "dft", "known_error": "In our tests of r²SCAN on three strongly magnetic metals, the net moment's fall with pressure was within 12% of the measured one in two of them, but three times too small in YFe₂, and in 29 crystals whose d ln m/d ln V was 1 or more, another meta-GGA found no magnetic order in half, and typically differed by a factor of two in the rest."}, "notes": ["The values leave out spin–orbit coupling.", "The remaining notes are on the crystal's structure and ground state.", "r²SCAN can give a metal moments that are too large, or that the real one lacks, and can choose the wrong order."], "caution": "The crystal's structure or ground state is in some doubt; see the notes after the results.", "structure": {"cell": {"a": 19.348, "b": 5.286, "c": 7.322, "beta": 106.78}, "sites": [["Ca", "4i", 0.0942, 0, 0.4378], ["Ca", "4i", 0.1559, 0, 0.9535], ["Ca", "4i", 0.2927, 0, 0.7035], ["Ca", "4i", 0.4728, 0, 0.2099], ["Zn", "2a", 0, 0, 0], ["Sn", "4i", 0.3124, 0, 0.2864]], "relaxed_in": "r²SCAN", "starting_structure": "a calculated one from the Alexandria database"}, "values": {"log_moment_slope_with_log_volume": 2.98, "hydrostatic_bulk_modulus_GPa": 24.3}, "ground_state": {"method": "r²SCAN", "program": "dft", "energy_above_hull_meV_per_atom": 42, "magnetic_order": "ferromagnetic", "kind_of_order_is_decided_in_this_method": false}, "notes_on_the_results": {"notes": ["With 2% less and more volume (steps of 0.02 in ln V), and the shape and atoms relaxed, in the same magnetic order, the pressure changes by +0.50 and −0.48 GPa, which is a bulk modulus of 24.3 GPa. Each 1% of volume changes a by 0.51%, b by 0.08% and c by 0.26%, and the angles too.", "The integral of the spin density's size, which is 0.18 μB per atom, changes by −6.74% when squeezed and by +5.18% when stretched, so d ln m/d ln V is 2.98. The net moment changes by −0.071 and +0.052 μB per formula unit.", "The remaining notes are on the crystal's structure and ground state.", "The magnetic order is undecided, since the lowest states are too close to rank with confidence."]}, "run_times": {"this_property": ["r²SCAN relaxation in a fixed cell, 9 runs (11 atoms, 240 k-points, spin-polarised): from 47 s to 2.6 min (both of those: 3 steps) on 16 vCPUs, summing to 17 min."]}}